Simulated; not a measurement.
{"formula": "TlMn2SnO6", "space_group": "P1", "property": "magnetic ground state among collinear orders", "method": {"name": "r²SCAN+U (U = 1.7 eV on Mn)", "program": "dft", "known_error": "On oxides and halides with a U in our tests, it told rightly whether a magnet has a net moment or is an antiferromagnet in 158 of 184, missed measured ordered moments by 0.3 μB on average, and gave an order to 10 of 11 that really have none. Its competing phases and elements may have used any of our builds. Put on one zero, their energies agreed within 0.13 meV per atom in nine of ten, but about one magnetic run in fifty ended in another state."}, "notes": ["The moments are spins alone, and a site's is that within a sphere whose radius is about 0.4 of its atom's shortest bond.", "A label such as Mn1 counts that element's sites, in the structure's order.", "The values with spin–orbit coupling rest on a further run, with no atom moved and the spins started along c. All the others leave it out.", "In our tests on oxides, the gap in r²SCAN with a U missed measured ones by 0.5 eV on average, and was about as often too wide as too narrow."], "caution": "Some of these results are doubtful; see the notes after them.", "values": {"magnetic_order": "antiferromagnetic", "kind_of_order_is_decided_in_this_method": true, "net_moment_μB_per_formula_unit": 0.0, "site_moments_μB": {"Mn1": [3.45, -3.45], "Mn2": [4.1, -4.1]}, "with_spin_orbit": {"sizes_of_spin_moments_μB": {"Mn": {"from": 3.45, "to": 4.1}}}, "without_it_on_the_same_k_points": {"sizes_of_spin_moments_μB": {"Mn": {"from": 3.45, "to": 4.1}}}, "list_of_orders": [{"order": "the ground state's order (spins opposed in none of the Mn1–Mn2 pairs at 3.74 Å, all at 3.91 Å, none at 4.02 Å and all at 4.17 Å)", "energy_meV_per_magnetic_atom": -15.6}, {"order": "spins opposed in half of the Mn1–Mn2 pairs at 3.74 Å, all at 3.91 Å, all at 4.02 Å and all at 4.17 Å", "energy_meV_per_magnetic_atom": -0.1}, {"order": "parallel spins", "energy_meV_per_magnetic_atom": 0}, {"order": "spins opposed in half of the Mn1–Mn2 pairs at 3.74 Å, all at 3.91 Å, none at 4.02 Å and all at 4.17 Å", "energy_meV_per_magnetic_atom": 0.9}, {"order": "spins opposed in none of the Mn1–Mn2 pairs at 3.74 Å, none at 3.91 Å, all at 4.02 Å and all at 4.17 Å", "energy_meV_per_magnetic_atom": 14.9}]}, "structure": {"cell": {"a": 5.303, "b": 5.369, "c": 5.68, "alpha": 62.28, "beta": 89.56, "gamma": 61.58}, "sites": [["Tl", "1a", 0, 0, 0], ["Mn", "1a", 0.2147, 0.5669, 0.6394], ["Mn", "1a", 0.7309, 0.5382, 0.1887], ["Sn", "1a", 0.5181, 0.9628, 0.5539], ["O", "1a", 0.1356, 0.4289, 0.3923], ["O", "1a", 0.3303, 0.7243, 0.8408], ["O", "1a", 0.4187, 0.7498, 0.3776], ["O", "1a", 0.589, 0.0541, 0.8575], ["O", "1a", 0.7998, 0.0696, 0.3515], ["O", "1a", 0.9294, 0.4956, 0.8383]], "relaxed_in": "r²SCAN+U (U = 1.7 eV on Mn)", "starting_structure": "a calculated one from the Alexandria database"}, "ground_state": {"method": "r²SCAN+U", "program": "dft", "energy_above_hull_meV_per_atom": 95}, "notes_on_the_results": {"notes": ["By their coarse meshes of k-points, the list's energies can be several meV off.", "Spins are parallel out to 3.74 Å, and opposed in all of the Mn1–Mn2 pairs at 3.91 Å and in none at 4.02 Å. The spins form alternating (010) layers, 4.0 Å apart. The pairs that O bridges at over 140° are Mn–O–Mn at 4.02 Å (141°) and 4.07 Å (140°), all parallel; and Mn–O–Mn at 4.18 Å (143°), all opposed.", "This is the lowest state found from 16 collinear starts. The list's distances and energies, per Mn, are from rougher runs with fewer k-points, on the structure relaxed from parallel spins. With the two compared states relaxed and with the full k-points, this state lies 16.6 meV per Mn below parallel spins. The list leaves out further states, from +2.6 up.", "The electrons with a U may settle in several states, and this is the lowest that a search found in this cell."]}}